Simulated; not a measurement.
{"compound": "Pb(acac)2", "formula": "C10H14O4Pb", "g_per_mol": 405.4, "ligands_with_charges_guessed_from_their_bond_lengths": {"acac": "CC(=O)C=C(C)[O-], bound by 2 O"}, "crystal": "The start is a measured structure (at 293 K, Lyczko et al., 2006, doi:10.1039/b606543k; COD 7007515). As it's used here, it's in P2_1/c and is made of molecules, with 4 C10H14O4Pb in a primitive cell.", "method": "Plane-wave PAW DFT in VASP 6.6.1, at 520 eV, without spin–orbit coupling. rev-vdW-DF2 relaxed the crystal, with its cell and in its starting symmetry unless a mode at Γ proved clearly unstable, and the free molecule. r²SCAN-D4, r²SCAN+rVV10 and, in all but the dearest crystals, PBE0-D4 are single points on those structures. The compound is taken to stay this crystal and to evaporate whole: melting, other crystal forms, the loss of a ligand and decomposition weren't calculated, so a value doesn't show that it can be sublimed. Each molecule is in a cube that keeps it over 9 Å from its images, with a dipole correction. The crystal's k-mesh is 2×2×1 for its energies, in a primitive cell of 7.8×7.4×19.3 Å, and repeats over at least 10.5 Å for its relaxation. PBE0's exact exchange is cut off at 7 Å in both phases. No larger or smaller molecule was tried in the vapour. Every method shares rev-vdW-DF2's harmonic vibrations. The crystal has no thermal expansion or disorder, which overstates the entropy of sublimation and the pressure. The gas is ideal, with one conformer and any mirror image. Above its melting point the real pressure is the liquid's, which is lower. The vibrations come from finite differences, of 0.007 Å in the gas and 0.015 Å in the crystal, in a cell of 232 atoms at one k-point, with Phonopy and no dipole–dipole correction. Imaginary modes count as real, and none as under 8 cm⁻¹. By our own approximation, each group that can turn has a weak further spring, so that its entropy tends to a free rotor's and doesn't grow without limit.", "known_errors": ["In a check against measurements, rev-vdW-DF2 met our marks for enthalpies and temperatures, but missed our mark for changes between like compounds. They're mostly halides, carbonyls, cyclopentadienyls and β-diketonates, with no amide or alkoxide. Some vibrations, single points and gases' shapes were redone after its first scores.", "On 69 measured crystals the enthalpy's mean error was 13% in rev-vdW-DF2, 13% in r²SCAN-D4, 19% in r²SCAN+rVV10 and 11% in PBE0-D4, with biases of +8%, +3%, +17% and +3%. Part of that is the measurements', as two of one compound differ by 13% on average, in the 39 that have several. In rev-vdW-DF2 the change between 92 like pairs was off by 14 kJ/mol (81% of its mean size), with the right sign in 40 of the 53 changes of 10 kJ/mol or more.", "On 29, the kelvins at which a measured pressure is reached were off by 8%, 12%, 8% and 12%, in that order of methods, and the pressures by a mean 1.0, 1.6, 1.0 and 1.7 powers of ten. For the 16 metal-organics, hypothetical packings included, log10 of the calculated pressure over the measured one averaged +1.2, +1.9, +0.1 and +2.4, and 9 M(acac)3's entropies of sublimation were 12 to 20% too high, which r²SCAN+rVV10's high enthalpies offset.", "Hypothetical packings were off by 24% in 25 enthalpies and 15% in 6 temperatures, in rev-vdW-DF2. The worst temperature, ZrBr4's, was off by -44%.", "A second DFT program, our DFT code, repeated 44 early crystals' static energies on the same structures. It differed by a mean 1.5% in r²SCAN+rVV10, but was always lower in rev-vdW-DF2: by 4 to 7% for compounds with carbon, and by up to 18% for halides.", "In small crystals, 680 eV (six tested) or finer grids (five) moved the static energies by 0.6% at most. Another 3 Å on the least vacuum and the mesh's least repeat (eleven) moved them by up to 0.3%, or 2% in SbI3. A larger cell for the vibrations moved six crystals' entropies by up to 1.6%, and their lowest optical modes by up to 7%, but in 39 whose first cell had forces of over 0.04 eV/Å it moved the entropy by up to 6%, and in 17 of those a low mode by 10 to 58%. ", "For a random 30 early molecules of over 35 atoms, a longer search of the gas's shapes, from another seed, gained at most 0.6 kJ/mol (0.3% of the static energy). "], "spin": {"net_unpaired_electrons": "0", "about": "No other spin of the crystal's own molecule was calculated."}, "sublimation": [{"change": "Pb(acac)2, crystal → Pb(acac)2, gas", "static_energy_kJ_per_mol": {"rev-vdW-DF2": 126.0, "r²SCAN-D4": 122.0, "r²SCAN+rVV10": 135.8, "PBE0-D4": 120.7, "range": "15.1 kJ/mol, 12% of their mean size"}, "enthalpy_at_298_K_kJ_per_mol": {"rev-vdW-DF2": 121.8, "r²SCAN-D4": 117.8, "r²SCAN+rVV10": 131.6, "PBE0-D4": 116.5, "range": "15.1 kJ/mol, 12% of their mean size"}, "entropy_at_298_K_and_1_bar_J_per_mol_K": 237, "zero_point_change_kJ_per_mol": -2.9}], "vapour_pressure_over_the_crystal": {"°C": [25, 100, 150, 200], "log10_Pa": {"r²SCAN-D4": [-3.2, 0.9, 2.8, 4.3], "r²SCAN+rVV10": [-5.7, -1.0, 1.1, 2.8], "PBE0-D4": [-3.0, 1.1, 3.0, 4.4]}, "K_at_which_it_is_133_Pa_(1_Torr)": {"rev-vdW-DF2": 418, "r²SCAN-D4": 404, "r²SCAN+rVV10": 452, "PBE0-D4": 399, "range": "53 K, 13% of their mean size"}}, "parts_of_the_first_static_energy_kJ_per_mol": {"parting_the_rigid_molecules_in_rev-vdW-DF2": 166.8, "their_relaxing_in_the_gas_in_rev-vdW-DF2": -40.8, "the_D4_term_of_r²SCAN-D4": 65.8, "the_D4_term_of_PBE0-D4": 120.9}, "in_rev-vdW-DF2": {"mean_bonds_Å": {"measured": {"Pb–O": 2.352}, "relaxed_crystal": {"Pb–O": 2.441}, "gas": {"Pb–O": 2.333}}, "crystal": {"density_g_per_cm3": 2.414, "short_contacts_between_molecules_Å": {"O···H": 2.46, "C···H": 2.74, "H···H": 2.19, "Pb···O": 2.85}, "lowest_optical_modes_at_Γ_cm-1": "16 17 27 32 36 45 46 48 53 54 57 57", "space_group": "P2_1/c", "hall_symbol": "-P 2ybc", "cell_Å_and_degrees": [7.438, 7.788, 19.295, 90.0, 93.589, 90.0], "fractional_sites": "Pb 0.5027 0.1007 0.2158; O 0.7403 0.2996 0.2447; O 0.6881 0.9420 0.2999; O 0.6390 0.1493 0.1063; O 0.5689 0.8061 0.1670; C 0.8888 0.1630 0.3445; C 0.6821 0.8707 0.0565; C 0.8549 0.2989 0.2974; C 0.8134 0.9979 0.3432; C 0.6871 0.0516 0.0574; C 0.6272 0.7592 0.1086; C 0.9674 0.4587 0.3091; C 0.8907 0.8695 0.3957; C 0.7626 0.1398 0.9956; C 0.6355 0.5686 0.0951; H 0.9930 0.1879 0.3858; H 0.7253 0.8095 0.0095; H 0.9137 0.5652 0.2766; H 0.1063 0.4326 0.2951; H 0.9764 0.4956 0.3642; H 0.7903 0.7698 0.4051; H 0.9353 0.9318 0.4450; H 0.0101 0.8076 0.3751; H 0.7109 0.2716 0.9907; H 0.9111 0.1459 0.0028; H 0.7286 0.0701 0.9469; H 0.7016 0.5005 0.1399; H 0.7060 0.5383 0.0482; H 0.4978 0.5161 0.0884"}, "gas": {"Pb(acac)2": {"search": "The learned potential OrbMol-v2 relaxed 16 shaken starts, with any groups turned, and no other isomer tried. DFT relaxed the shape that it has in the crystal's start, and the potential's lowest. They ended within 0.3 kJ/mol.", "ligand_atoms_at_bonding_distance": "Pb has 4 O", "dipole_D": 1.96, "symmetry_within_0.3_Å": {"symmetry_number": 2, "is_chiral": true}, "lowest_modes_cm-1": "30 38 40 75 78 88 95 96 100 123 156 157", "structure_Å": "Pb -0.834 -0.050 -0.722; O 1.016 1.270 -0.474; O -1.486 1.400 1.050; O 0.922 -1.433 -1.538; O -0.239 -1.223 1.147; C 0.696 2.060 1.775; C 1.991 -1.900 0.550; C 1.446 1.811 0.615; C -0.697 1.882 1.932; C 1.937 -1.808 -0.859; C 0.935 -1.669 1.445; C 2.903 2.201 0.581; C -1.342 2.298 3.233; C 3.159 -2.190 -1.661; C 1.133 -1.961 2.912; H 1.232 2.504 2.614; H 2.925 -2.258 0.984; H 3.078 2.873 -0.274; H 3.510 1.298 0.411; H 3.232 2.693 1.505; H -1.760 1.403 3.721; H -2.187 2.970 3.021; H -0.642 2.791 3.919; H 3.969 -2.594 -1.040; H 2.876 -2.930 -2.425; H 3.522 -1.298 -2.196; H 0.989 -1.030 3.483; H 2.125 -2.374 3.131; H 0.359 -2.669 3.248"}}}, "run_times": ["r²SCAN single point on a molecule, to choose its spin, in VASP (29 atoms): 73 s on 16 vCPUs (AMD EPYC).", "rev-vdW-DF2 relaxation of a crystal and its cell in VASP (116 atoms): 1,775 s on 16 vCPUs (AMD EPYC).", "rev-vdW-DF2 force constants of a crystal by finite differences in VASP, 6 runs (232 atoms): 2,501 to 5,215 s each on 32 vCPUs (AMD EPYC, Intel Xeon).", "phonons and free energies from the force constants, in Phonopy (116 atoms): 4 s on 4 vCPUs (AMD EPYC).", "single points on a crystal, up to r²SCAN+rVV10, in VASP (116 atoms): 365 s on 16 vCPUs (AMD EPYC).", "single points on a crystal, up to PBE0, in VASP (116 atoms): 2,817 s on 16 vCPUs (AMD EPYC).", "rev-vdW-DF2 single point on a molecule in its crystal's shape, in VASP (29 atoms): 140 s on 16 vCPUs (AMD EPYC).", "a search of a molecule's shapes, with the learned potential OrbMol-v2 (29 atoms): 43 s on 8 vCPUs (AMD EPYC).", "rev-vdW-DF2 relaxation of a molecule in VASP, 2 runs (29 atoms): 447 to 1,015 s each on 16 vCPUs (AMD EPYC).", "rev-vdW-DF2 force constants of a molecule by finite differences in VASP, 2 runs (29 atoms): 1,749 to 2,035 s each on 16 vCPUs (AMD EPYC, Intel Xeon).", "single points on a molecule, up to r²SCAN+rVV10, in VASP (29 atoms): 506 s on 16 vCPUs (AMD EPYC).", "single points on a molecule, up to PBE0, in VASP (29 atoms): 386 s on 16 vCPUs (AMD EPYC)."]}